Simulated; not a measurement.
{"formula": "Y3NiAl3Sn2", "space_group": "P-62m", "property": "relaxed structure and formation energy", "method": {"name": "r²SCAN", "program": "dft", "known_error": "On alloys and other crystals with few anions or none in our tests, it missed measured formation enthalpies by 0.05 eV per atom and volumes by 1.5% on average. Its competing phases and elements may have used any of our builds. Put on one zero, their energies agreed within 0.13 meV per atom in nine of ten, but about one magnetic run in fifty ended in another state."}, "notes": ["A learned potential took the relaxation's first steps, and DFT finished it. No distortion of lower symmetry was looked for, except any that an order of spins or orbitals brings, so the crystal may be unstable against one.", "The values with spin–orbit coupling rest on a further run, with no atom moved. All the others leave it out.", "The hull is built from a list of measured and predicted phases of these elements, in the same method. Most of those were relaxed by a learned potential and then loosely by DFT, which in a few left the potential's cell as it was.", "In our tests the cohesive energies of 22 transition metals missed by 0.4 eV per atom on average, and a compound carries its elements' errors in proportion.", "The states at the Fermi level are averaged over about 0.1 eV.", "The formation energy is relative to hcp Y (ferromagnetic in r²SCAN, unlike the real metal; the moments lower that metal by about 40 meV per Y atom), ferromagnetic fcc Ni, fcc Al and grey Sn.", "Our list of phases has no other structure of this formula, so none was compared.", "r²SCAN puts grey tin, the reference for Sn, about 0.1 eV per atom too far below white tin, the metal (against the real difference in Mehl et al., arXiv:2010.07168). So a metal's formation energy can be about 0.1 eV too high for each Sn atom, as our fit to measured intermetallics also finds, with a wide scatter. That changes its energy above the hull only where elemental Sn is a competing phase."], "values": {"formation_energy_eV_per_atom": -0.684, "energy_above_hull_meV_per_atom": 52, "cohesive_energy_eV_per_atom": 4.5, "band_gap_eV": 0.0, "states_at_fermi_level_per_eV_per_atom": 0.53, "unenhanced_sommerfeld_coefficient_mJ_per_K2_per_mol_of_atoms": 1.25, "density_g_per_cm3": 5.53, "volume_Å3_per_atom": 21.49, "magnetic_order": "none", "formation_energy_with_spin_orbit_eV_per_atom": -0.686, "band_gap_with_spin_orbit_eV": 0.0, "states_at_fermi_level_with_spin_orbit_per_eV_per_atom": 0.53, "dimensions_of_bonding": 3, "is_polar": false, "nearest_neighbours_Å": {"Ni–Al": 2.65, "Y–Ni": 2.79, "Al–Sn": 2.93}, "neighbours": {"Y": "1 Ni at 2.79 Å, 4 Sn at 3.10 Å and 6 Al (4 at 3.23 and 2 at 3.58 Å)", "Ni": "6 Al at 2.65 Å and 3 Y at 2.79 Å", "Al": "2 Ni at 2.65 Å, 2 Al at 2.72 Å, 2 Sn at 2.93 Å and 6 Y (4 at 3.23 and 2 at 3.58 Å)", "Sn": "3 Al at 2.93 Å and 6 Y at 3.10 Å"}, "shortest_distances_of_other_pairs_Å": {"Y–Y": 3.89}, "lowest_mixture_of_other_formulas": [{"formula": "Y5Sn4", "space_group": "Pnma", "share_of_atoms": 0.4, "formation_energy_eV_per_atom": -0.891, "structure_is_from": "the Materials Project"}, {"formula": "YNiAl4", "space_group": "Cmcm", "share_of_atoms": 0.4, "formation_energy_eV_per_atom": -0.582, "structure_is_from": "the Materials Project"}, {"formula": "Ni2Al3", "space_group": "P-3m1", "share_of_atoms": 0.111, "formation_energy_eV_per_atom": -0.64, "structure_is_from": "the Materials Project"}, {"formula": "YSn", "space_group": "Cmcm", "share_of_atoms": 0.089, "formation_energy_eV_per_atom": -0.853, "structure_is_by_analogy": true}], "energy_above_that_mixture_meV_per_atom": 52}, "structure": {"cell": {"a": 7.235, "c": 4.267}, "sites": [["Y", "3f", 0.385, 0, 0], ["Ni", "1a", 0, 0, 0], ["Al", "3g", 0.7831, 0, 0.5], ["Sn", "2d", "1/3", "2/3", 0.5]], "relaxed_in": "r²SCAN", "before_relaxation": {"source": "a calculated one from the Alexandria database", "space_group": "P-62m", "cell": {"a": 7.265, "c": 4.283}, "sites": [["Y", "3f", 0.3862, 0, 0], ["Ni", "1a", 0, 0, 0], ["Al", "3g", 0.7821, 0, 0.5], ["Sn", "2d", "1/3", "2/3", 0.5]]}}, "notes_on_the_results": {"notes": ["No lower state came from starting with parallel or opposed spins. The first, coarse run had moments, which died in the relaxation."]}, "run_times": {"relaxation_and_ground_state": ["The learned potential PET-OMat, first guess at the structure, which DFT may not use (9 atoms): 10 s on 4 vCPUs (Intel Xeon).", "r²SCAN single point, 8 runs: from 9 s (9 atoms, 200 k-points, light settings) to 33 s (18 atoms, 100 k-points, spin-polarised, light settings) on 4 vCPUs (AMD EPYC), summing to 2.4 min.", "r²SCAN single point, 2 runs (18 atoms, 144 k-points, spin-polarised, light settings): 21 to 37 s each on 16 vCPUs (AMD EPYC).", "r²SCAN relaxation, 2 runs (9 atoms, 243 k-points, spin-polarised, 5 steps): 16 to 18 s each on 16 vCPUs (AMD EPYC).", "r²SCAN single point with band energies (9 atoms, 324 k-points, bands at 116 k-points): 10 s on 16 vCPUs (AMD EPYC).", "r²SCAN single point with density of states (9 atoms, 112 k-points, 896-point k-mesh for the density of states): 14 s on 4 vCPUs (AMD EPYC).", "r²SCAN+SOC single point with density of states (9 atoms, 112 k-points, 896-point k-mesh for the density of states): 18 s on 16 vCPUs (AMD EPYC).", "Together these used 43 vCPU-minutes."]}}